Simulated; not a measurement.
{"formula": "EuSe", "space_group": "Fm-3m", "property": "relaxed structure and ground state", "method": {"name": "PBE", "program": "dft", "in_general": "The crystal is relaxed with density functional theory in a plane-wave PAW code, using PBE, a GGA functional, with spin. DFT starts from a learned potential's guess (PET-MAD or PET-OMat) where that lies near the starting structure, and from the starting structure too where the guess goes far. A few collinear magnetic orders are tried wherever a moment survives, and the relaxation keeps the starting symmetry unless such an order lowers it. All this is at 0 K, for perfectly ordered crystals, without zero-point energy, spin–orbit coupling, a Hubbard U or long-range dispersion forces.", "caveats": ["The ground state's runs didn't search the filling of the open d or f shell, so a state of lower energy, perhaps with a gap, may have been missed."]}, "values": {"volume_Å3_per_atom": 28.5, "density_g_per_cm3": 6.73, "formation_energy_eV_per_atom": -2.046, "band_gap_eV": 0.0, "magnetic_order": "ferromagnetic", "net_spin_moment_μB_per_formula_unit": 6.99, "largest_atomic_spin_moment_μB": 6.79}, "structure": {"cell": {"a": 6.109}, "sites": [["Eu", "4a", 0, 0, 0], ["Se", "4b", 0.5, 0.5, 0.5]], "relaxed_in": "PBE", "starting_structure": "a measured one from the Crystallography Open Database", "before_relaxation": {"space_group": "Fm-3m", "cell": {"a": 6.191}, "sites": [["Eu", "4a", 0, 0, 0], ["Se", "4b", 0.5, 0.5, 0.5]]}}, "measured": ["Measured at an unlisted temperature: a = 6.191 Å (Wyckoff, Crystal Structures, volume 1, 1963; COD 9008634). The relaxed volume is 3.9% smaller."], "notes_on_the_results": {"notes": ["Relaxed EuSe: space group Fm-3m, 2 atoms in the primitive cell, 28.50 Å³ per atom, 6.73 g/cm³", "Neighbours: Eu has 6 Se at 3.05 Å [EuSe₆ octahedron]. Se has 6 Eu at 3.05 Å.", "Formation energy: −2.046 eV per atom, from bcc Eu (space group Im-3m, antiferromagnetic in PBE) and trigonal Se (space group P3_121).", "Magnetism: ferromagnetic, with a net moment of 6.99 μB per formula unit (μ₀M = 1.429 T). The pairs that Se bridges at over 140° are Eu–Se–Eu at 6.11 Å (180°). The moments within atomic spheres, whose radii are about 0.4 of each atom's shortest bond and so grow with it, are Eu 6.79, Se −0.06 μB.", "This is the lowest state found from five collinear starts. On the structure relaxed from parallel spins, rougher runs with fewer k-points give the states these energies in meV per Eu, by the share of Eu–Eu pairs that are opposed: parallel, 0; 1/4 at 4.32 Å and half at 6.11 Å, +13.5; 2/3 at 4.32 Å and none at 6.11 Å, +23; half at 4.32 Å and all at 6.11 Å, +26. With each relaxed and with the full k-points, the best other state of short period lies 23 meV per Eu higher. An order that turns over less often, as with two layers up and two down, or unevenly, as with one spin in four, lies closer to parallel spins, at +13.2 meV per Eu with the full k-points, but isn't counted as the best other state. The list leaves out further states, from +28 up.", "Band gap (PBE): none, as the valence and conduction bands overlap, by at least 0.21 eV. The density of states at the Fermi level, averaged over about 0.1 eV, is 0.41 per eV per atom. Its spin polarisation is 84%, in favour of the majority spin. It isn't a half-metal: the minority spin has a gap of 2.12 eV, but the Fermi level lies 0.12 eV above it. But PBE puts europium's filled 4f states too high, which often closes a gap, and makes what is said of the two spins unreliable. The electrons here nearly fill whole bands, so the real crystal may well be a semiconductor."], "on_the_method": {"caveats": ["The density of states at the Fermi level, averaged over about 0.1 eV, is 0.41 per eV per atom. Its spin polarisation is 84%, in favour of the majority spin. It isn't a half-metal: the minority spin has a gap of 2.12 eV, but the Fermi level lies 0.12 eV above it. But PBE puts europium's filled 4f states too high, which often closes a gap, and makes what is said of the two spins unreliable."]}}, "run_times": {"this_calculation": ["PBE single point, 6 runs (spin-polarised): from 2 s (2 atoms, 1,024 k-points, light settings) to 28 s (8 atoms, 256 k-points, light settings) on 4 vCPUs (Intel Xeon), summing to 67 s.", "PBE single point (8 atoms, 1,024 k-points, spin-polarised): 20 s on 16 vCPUs (Intel Xeon).", "PBE relaxation, 3 runs (2 atoms, spin-polarised): from 11 s (12×12×12 k-mesh, 4 steps) to 17 s (16×16×16 k-mesh, 3 steps) on 4 vCPUs (Intel Xeon), summing to 42 s.", "PBE relaxation (4 atoms, 2,048 k-points, spin-polarised, 4 steps): 42 s on 16 vCPUs (Intel Xeon).", "PBE single point with band energies, 3 runs (2 atoms, 16×16×16 k-mesh, spin-polarised): from 8 s (bands at 6 k-points) to 31 s (bands at 132 k-points) on 4 vCPUs (Intel Xeon), summing to 66 s.", "Together these used 28 vCPU-minutes."]}}